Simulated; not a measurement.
{"formula": "Co8Al", "space_group": "I4/mmm", "property": "electric field gradients and quadrupole couplings", "method": {"name": "r²SCAN", "program": "dft", "known_error": "In our tests on 74 crystals, none a known magnet or with a U, 83 quadrupole couplings lay typically 10% from the measured ones, but small ones can be far off, and in four salts with nearly degenerate d orbitals Fe's Mössbauer splittings were mostly 1.6 to 3 times too large."}, "notes": ["The gradients are for atoms at rest. Vzz is the tensor's principal value of largest size. A coupling is the size of eQVzz/h, for the isotope's tabulated quadrupole moment Q (Stone, IAEA, INDC(NDS)-0833, 2021). A site's number counts its element's sites in the structure's order.", "The gradients are those of the magnetic state, whose order, uneven filling of the orbitals or slight distortion can give a site a gradient or an asymmetry that the structure's symmetry forbids. Where it makes a site's atoms differ, the largest is given. An NQR line leaves out the hyperfine field of that order, which would split it.", "The remaining notes are on the crystal's structure and ground state.", "r²SCAN puts the magnetic metals Cr, Fe and Co too low in energy beside many of their compounds, so one that has been made can seem unstable, most of all where that element is among its competing phases.", "r²SCAN can give a metal moments that are too large, or that the real one lacks, and can choose the wrong order."], "caution": "Some of these results are doubtful; see the notes after them.", "structure": {"cell": {"a": 7.509, "c": 3.536}, "sites": [["Co", "8h", 0.3285, 0.3285, 0], ["Co", "8i", 0.3389, 0, 0], ["Al", "2a", 0, 0, 0]], "relaxed_in": "r²SCAN", "starting_structure": "a calculated one from the Alexandria database"}, "values": {"sites": {"Co1": {"Vzz_1e21_V_per_m2": -0.66, "asymmetry": 0.73, "isotope": "59Co", "quadrupole_coupling_size_MHz": 6.71, "highest_NQR_line_MHz": 1.36}, "Co2": {"Vzz_1e21_V_per_m2": -1.67, "asymmetry": 0.41, "isotope": "59Co", "quadrupole_coupling_size_MHz": 17.0, "highest_NQR_line_MHz": 3.58}, "Al": {"Vzz_1e21_V_per_m2": -0.09, "asymmetry": 0.0, "Vzz_axis": "along c", "isotope": "27Al", "quadrupole_coupling_size_MHz": 0.313, "highest_NQR_line_MHz": 0.094}}}, "ground_state": {"method": "r²SCAN", "program": "dft", "energy_above_hull_meV_per_atom": 50, "magnetic_order": "ferromagnetic"}, "notes_on_the_results": {"notes": ["By Löwdin's projections, Al's p orbital along the axis of Vzz holds 0.93 electrons, and the two across it 0.96 each on average. These counts move charge from anions to cations, so they compare only between sites with like neighbours, and to about 0.03 electron. In our tests an imbalance of under 0.2 electron followed the gradient poorly.", "At Co1 and Co2, a coarser mesh of k-points may change the gradient by up to a quarter, or by 0.04 × 10²¹ V/m² where it is small."]}, "run_times": {"this_property": ["r²SCAN single point with electric field gradients, 2 runs (9 atoms, spin-polarised): 45 s (2,187 k-points) and 55 s (3,993 k-points) on 16 vCPUs (AMD EPYC).", "r²SCAN single point (9 atoms, 1,029 k-points, spin-polarised): 2.0 min on 4 vCPUs (Intel Xeon).", "Together these used 35 vCPU-minutes."]}}